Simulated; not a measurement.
{"formula": "Ti2CuAs3", "space_group": "P-4m2", "property": "electric field gradients and quadrupole couplings", "method": {"name": "r²SCAN", "program": "dft", "known_error": "In our tests on 74 crystals, 83 quadrupole couplings of various elements lay typically 10% from the measured ones, and within 25% four times in five, though small ones can be far off."}, "notes": ["The gradients are for atoms at rest. Vzz is the tensor's principal value of largest size. A coupling is the size of eQVzz/h, for the isotope's tabulated quadrupole moment Q (Stone, IAEA, INDC(NDS)-0833, 2021). A site's number counts its element's sites in the structure's order."], "caution": "Some of these results are doubtful; see the notes after them.", "values": {"sites": {"Ti": {"Vzz_1e21_V_per_m2": 1.54, "asymmetry": 0.69, "isotope": "49Ti", "quadrupole_coupling_size_MHz": 9.18, "highest_NQR_line_MHz": 1.87}, "Cu": {"Vzz_1e21_V_per_m2": 3.67, "asymmetry": 0.0, "Vzz_axis": "along c", "isotope": "63Cu", "quadrupole_coupling_size_MHz": 19.5, "highest_NQR_line_MHz": 9.76}, "As1": {"Vzz_1e21_V_per_m2": -6.98, "asymmetry": 0.0, "isotope": "75As", "quadrupole_coupling_size_MHz": 52.5, "highest_NQR_line_MHz": 26.3}, "As2": {"Vzz_1e21_V_per_m2": 6.73, "asymmetry": 0.44, "isotope": "75As", "quadrupole_coupling_size_MHz": 50.6, "highest_NQR_line_MHz": 26.1}}}, "structure": {"cell": {"a": 3.534, "c": 7.728}, "sites": [["Ti", "2g", 0, 0.5, 0.2734], ["Cu", "1a", 0, 0, 0], ["As", "1b", 0.5, 0.5, 0], ["As", "2g", 0, 0.5, 0.6288]], "relaxed_in": "r²SCAN", "starting_structure": "a guess, made by putting other elements into a known structure and scaling its cell"}, "ground_state": {"method": "r²SCAN", "program": "dft", "energy_above_hull_meV_per_atom": 100, "magnetic_order": "none"}, "notes_on_the_results": {"notes": ["By Löwdin's projections, Cu's d orbitals hold 9.68 electrons, and dxy + dx²−y² − (dxz + dyz)/2 − dz² is −0.05, with z along the axis of Vzz. These counts move charge from anions to cations, so they compare only between sites with like neighbours, and to about 0.03 electron. A positive imbalance makes Vzz more positive, but uneven p orbitals, which aren't counted, often outweigh it.", "At Ti, As1 and As2, a coarser mesh of k-points may change the gradient by up to a quarter, or by 0.04 × 10²¹ V/m² where it is small."]}, "run_times": {"this_property": ["r²SCAN single point with electric field gradients (6 atoms, 4,046 k-points): 18 s on 16 vCPUs (AMD EPYC).", "r²SCAN single point with electric field gradients (6 atoms, 1,960 k-points): 41 s on 4 vCPUs (AMD EPYC).", "r²SCAN single point (6 atoms, 968 k-points): 29 s on 4 vCPUs (AMD EPYC).", "Together these used 9.5 vCPU-minutes."]}}